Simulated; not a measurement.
{"formula": "GdICl2", "space_group": "C2/m", "property": "magnetic ordering temperature, exchange couplings and magnons", "method": {"name": "r²SCAN+rVV10 fit to collinear orders' energies, with a classical Monte Carlo", "program": "The DFT code and UppASD 6.0.2", "known_error": "Our tests had too few crystals with such spins to give its error."}, "notes": ["The couplings are from the energies of collinear orders, with the relaxed crystal held. 16 runs were made, in cells of up to 16 atoms. The k-meshes have 18 to 36 points.", "The magnons are from linear spin-wave theory without anisotropy.", "The Curie–Weiss temperature is much rougher than an ordering temperature, and can have the wrong sign where couplings compete.", "A coupling's neighbours are the number of such pairs that an atom of its first site has, on average.", "With the same couplings, quantum spins S would have mean-field and Curie–Weiss temperatures (S + 1)/S times as large as these classical ones.", "The model leaves out the spins' dipolar energy, which matters where they order at a few kelvin.", "The values leave out spin–orbit coupling.", "The remaining notes are on the crystal's structure and ground state.", "The gap of a halide in r²SCAN+rVV10 is typically 25 to 35% too narrow, by our tests.", "With spin–orbit coupling a gap in r²SCAN+rVV10 is usually too narrow, so it needn't be nearer the real one than the gap without.", "r²SCAN+rVV10 can choose the wrong magnetic order, or give one to a crystal that really has none."], "caution": "Some of these results are doubtful; see the notes after them.", "values": {"neel_temperature_K": 2.7, "mean_field_temperature_K": 7.1, "curie_weiss_temperature_K": -7.3, "model_keeps_the_order": true, "magnon_bandwidth_meV": 0.52, "fastest_magnon_speed_km_per_s": 0.24, "slowest_magnon_speed_km_per_s": 0.02, "mean_spins_with_what_they_induce_μB": {"Gd": 7.0}, "chief_couplings": [{"pair": "Gd–Gd", "distance_Å": 4.03, "neighbours": 2, "spins": "opposed", "J_meV": -0.72}, {"pair": "Gd–Gd", "distance_Å": 4.39, "neighbours": 1, "spins": "opposed", "J_meV": -0.41}, {"pair": "Gd–Gd", "distance_Å": 6.46, "neighbours": 2, "spins": "parallel", "J_meV": -0.01}, {"pair": "Gd–Gd", "distance_Å": 7.37, "neighbours": 4, "spins": "parallel", "J_meV": 0.0}, {"pair": "Gd–Gd", "distance_Å": 7.81, "neighbours": 2, "spins": "opposed", "J_meV": -0.01}]}, "structure": {"cell": {"a": 6.818, "b": 13.077, "c": 6.456, "beta": 101.95}, "sites": [["Gd", "4g", 0, 0.168, 0], ["I", "4i", 0.2255, 0, 0.2804], ["Cl", "8j", 0.2755, 0.1896, 0.7638]], "relaxed_in": "r²SCAN+rVV10", "starting_structure": "a calculated one from the Open Quantum Materials Database"}, "ground_state": {"method": "r²SCAN+rVV10", "program": "dft", "energy_above_hull_meV_per_atom": 46, "magnetic_order": "antiferromagnetic"}, "notes_on_the_results": {"notes": ["They are fitted to E = −Σ J e·e over pairs of unit vectors, so a positive J favours parallel spins. There are 7 couplings, out to 7.8 Å, which take in those of longer bonds. Of the couplings, 2 are too small to tell from none, and taken as none. The fit misses the energies by 0.01 meV per spin, where those energies span 1.9 meV per spin.", "All of one atom's couplings add up to: Gd +1.83 meV. In such a sum each counts as positive where it favours this order. In the model, parallel spins lie 1.9 meV per spin above this order, with the structure held.", "In the model this order is stable against every small turn, so no spiral, canting or other order lies lower.", "In one direction its order has next to no stiffness, since its layers or chains are hardly coupled or since couplings cancel, and a lone layer or chain of such spins never quite orders. So the Monte Carlo's figure is only an estimate: the temperature at which the order spreads across the finite sample that was simulated, or across one of its layers. Whether and where the real crystal orders would depend on its anisotropy and on quantum fluctuations, which are left out."]}, "run_times": {"this_property": ["r²SCAN+rVV10 single point, 2 runs (8 atoms, 36 k-points, spin-polarised): 10 to 12 s each on 4 vCPUs (AMD EPYC).", "r²SCAN+rVV10 single point, 14 runs (16 atoms, spin-polarised): from 5 s to 16 s (both of those: 18 k-points) on 16 vCPUs, summing to 2.1 min.", "UppASD, classical Heisenberg Monte Carlo temperature scan with the model's ground state and spin waves (2 spins and 11 couplings per cell, supercells of some thousands of spins): 20 s on 16 vCPUs (Intel Xeon).", "Together these used 41 vCPU-minutes."]}}